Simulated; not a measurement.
{"formula": "TaVO5", "space_group": "P2_1/c", "property": "surface energy and band edges", "of": {"face": "(1 0 -1)", "termination": "O, with O at 0.27 Å, O at 0.50 Å, V at 1.34 Å, V at 1.71 Å, O at 2.12 Å and TaO3 at 2.28 Å beneath it as cut"}, "method": {"name": "r²SCAN on a slab, with HSE06 for the band edges that are marked so", "program": "dft", "known_error": "In our tests on ten faces, ionisation energies were on average 0.4 eV off in HSE06 and 0.8 in r²SCAN, and up to 1.1 and 1.7 too low (MgO), and seven faces' affinities 0.3 and 0.4 eV off on average, and up to 0.9 and 1.2; the surface energy is untested."}, "notes": ["The band edges are the crystal's own, and leave out the face's states in the gap.", "The cut isn't flat, but goes round some atoms.", "The cut breaks 7.9 Ta–O (1.98 to 2.05 Å) bonds per nm², for the two new faces together.", "The slab is bare and stoichiometric. A learned potential (PET-OMat) chose its cut and starting positions, from which r²SCAN relaxed it, with its middle held. A reconstruction may have been missed.", "The values leave out spin–orbit coupling.", "The remaining notes are on the crystal's structure and ground state.", "In our tests on thirteen oxides of pentavalent V, the gap in r²SCAN was from 13% narrower than the measured one to 30% wider, and more often wider."], "caution": "Some of these results are doubtful; see the notes after them.", "values": {"surface_energy_J_per_m2": 0.93, "ionisation_energy_eV": 9.17, "electron_affinity_eV": 6.55, "ionisation_energy_hse06_eV": 9.93, "electron_affinity_hse06_eV": 6.31, "gap_at_face_eV": 1.12, "filled_surface_states_above_valence_top_eV": 1.5, "tensile_surface_stress_averaged_over_directions_N_per_m": 0.5, "outer_atoms_move_out_from_slab_middle_A": {"O": 0.12}}, "structure": {"cell": {"a": 13.778, "b": 5.53, "c": 13.901, "beta": 120.34}, "sites": [["Ta", "4e", 0.0587, 0.2472, 0.3578], ["Ta", "4e", 0.4413, 0.7486, 0.7991], ["V", "4e", 0.1544, 0.7406, 0.562], ["V", "4e", 0.3457, 0.2424, 0.9076], ["O", "4e", 0.0054, 0.5197, 0.2604], ["O", "4e", 0.0768, 0.7452, 0.1268], ["O", "4e", 0.1194, 0.5251, 0.9724], ["O", "4e", 0.128, 0.0237, 0.9925], ["O", "4e", 0.2045, 0.248, 0.3654], ["O", "4e", 0.2953, 0.7425, 0.1611], ["O", "4e", 0.3749, 0.522, 0.3669], ["O", "4e", 0.378, 0.0234, 0.3509], ["O", "4e", 0.423, 0.2371, 0.5499], ["O", "4e", 0.4971, 0.0192, 0.757]], "relaxed_in": "r²SCAN", "starting_structure": "a calculated one from the Materials Project", "slab": {"atoms": 112, "thickness_A": 24.0, "surface_cell": {"a": 5.53, "b": 13.77, "gamma": 90.0}}}, "ground_state": {"method": "r²SCAN", "program": "dft", "energy_above_hull_meV_per_atom": 0, "magnetic_order": "none"}, "notes_on_the_results": {"notes": ["Relaxing moves O atoms by up to 2.3 Å, so the values are of a face that has rearranged, and may no longer end as it was cut.", "The surface stress isn't converged with thickness: a thinner slab gives 1.0 N/m."]}, "run_times": {"this_property": ["The learned potential PET-OMat, first guess at the structure, which DFT may not use (56 atoms): 17 s on 4 vCPUs (AMD EPYC).", "The learned potential PET-OMat, screening and relaxations of candidate slabs, 4 runs: from 4.0 min (at most 128 atoms, 1 face) to 19 min (at most 200 atoms, 8 faces) on 16 vCPUs (AMD EPYC), summing to 47 min.", "r²SCAN relaxation in a fixed cell, 7 runs (cell with vacuum): from 36 s (56 atoms, 6 k-points, 5 steps) to 10 min (280 atoms, 4 k-points, 10 steps) on 16 vCPUs (AMD EPYC), summing to 22 min.", "r²SCAN single point, 13 runs: from 17 s (56 atoms, 16 k-points) to 4.1 min (280 atoms, 4 k-points, cell with vacuum) on 16 vCPUs, summing to 14 min.", "r²SCAN single point (56 atoms, 3 k-points, cell with vacuum): 31 s on 4 vCPUs (AMD EPYC).", "r²SCAN single point with band energies, 4 runs: from 12 s (56 atoms, 12 k-points, bands at 1 k-point) to 10 min (280 atoms, 4 k-points, bands at 14 k-points, cell with vacuum) on 16 vCPUs (AMD EPYC), summing to 16 min.", "HSE06 single point (56 atoms, 8 k-points): 32 s on 32 vCPUs (AMD EPYC).", "HSE06 single point, 3 runs (cell with vacuum): from 90 s (56 atoms, 3 k-points) to 3.2 min (168 atoms, 1 k-point) on 16 vCPUs (AMD EPYC), summing to 6.6 min.", "Together these used 28 vCPU-hours.", "These runs were for 4 cuts of its faces together."]}}